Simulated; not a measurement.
{"material": "ZnO with Ca on 25% of the cation sites, as a (0001) film at +2% biaxial strain", "wanted": "its permittivity, stiffness and piezoelectric constants", "series": ["ZnO with 12 X on cation sites, in a cell of 48 formula units, as a film at +2% strain: the element X changes", "ZnO with n Ca on cation sites, in a cell of 48 formula units, as a film at +2% strain: the number n changes", "ZnO with 12 Ca on cation sites, in a cell of 48 formula units, as a film: the strain changes"], "method": "Plane-wave PAW DFT in our DFT code, at 0 K, in a neutral periodic cell of 48 formula units, Zn36Ca12O48, with a smooth cutoff centred at 570 eV (510 in HSE06). Structures were searched with the learned potential PET-MAD, and relaxed on the forces of r²SCAN+rVV10. The cations are in one fixed quasi-random arrangement. The film is a bulk cell with no surfaces, whose plane is held at this strain from the same composition's stress-free wurtzite phase (positive is tensile). Its height is free. Values in r²SCAN, PBEsol and LDA are each relaxed again in that functional, on its own lattice. Gaps are between the last filled and the first empty level on four k-points that include Γ, after a search for lower electronic states, and HSE06's are on the r²SCAN+rVV10 structures. Optical permittivities and Born charges are by perturbation theory, on k-points that our DFT code refines. The ions' harmonic response, the stiffness and the Berry phases are by finite differences on a shifted 2×2×2 k-mesh.", "definitions": "Permittivities are relative and at fixed strain, stiffnesses are at fixed field, and piezoelectric constants are the proper ones. All are those of one domain, with no part from moving walls, hopping defects or a change of phase. Axis 3 is c, from a cation to the anion that it bonds along c, and the tensors are averaged about it. d33f = e33/C33 and e31f = e31 − e33·C13/C33 are a clamped film's, kt² = e33²/(e33² + ε₀·ε33·C33), and the sound speed is the longitudinal one at open circuit. Stiffnesses are the slopes of the stress in the strained state, and C13 is that of σ3. The effective polar frequency is that at which one vibration with all the Born charges' strength would give the ions' part of the permittivity. The shifts are means along axis 3, for a field or a strain along it, and linearity is tested only there. Coordinations are Hoppe's effective ones.", "known_errors": ["Mean errors of r²SCAN+rVV10 against measurements at room temperature, with marks that were set beforehand: undoped wurtzites' stiffness, 5% on 15 values (mark 10%); undoped wurtzites' piezoelectric constants, 17% on 6 values (mark 20%); undoped wurtzites' static permittivity, 8% on 5 values (mark 15%); d33 in wurtzite alloys other than AlScN, 57% on 4 values (mark 30%), which misses; their gain in d33, 37% on 6 changes with doping (mark 50%); wurtzites' optical permittivity, 12% on 11 values (mark 10%) and 37% on 5 changes with doping (mark 50%), which misses.", "For ZnO and its alloys alone, the sizes were off by these amounts: static permittivity +12 to +18% (2 values); constants e +9 to +43% (3 values); constants d +71 to +122% (2 values); stiffness −19 to +14% (5 values); optical permittivity +13 to +20% (7 values).", "Most alloys' measured values are films' or resonators', and laboratories differ by up to about half, so that error may not all be the method's. Strained films, GaN's piezoelectric constants and hosts other than AlN, GaN and ZnO weren't checked against measurements.", "Against denser k-meshes, in three alloys, the semilocal permittivities, stiffnesses and e33 moved by 0.2% at most, and the shears' e by under 2%.", "In 8 polar cells VASP, along our DFT code's patterns of shifts, differed on average by 12.6% in the ions' part of ε33, 1.2% in e33 and 0.3% in C33.", "In 12 nitride alloys, the standard deviation between two or three quasi-random arrangements was 0 to 8% in e33, 1 to 12% in d33f and 0 to 5% in ε33."], "phases": {"wurtzite": {"static_permittivity_33": {"r²SCAN+rVV10": 11.09, "r²SCAN": 11.25, "PBEsol": 12.11, "LDA": 11.43}, "static_permittivity_11": {"r²SCAN+rVV10": 8.73, "r²SCAN": 8.9, "PBEsol": 9.55, "LDA": 8.95}, "optical_permittivity_33": {"r²SCAN+rVV10": 3.95, "r²SCAN": 3.91, "PBEsol": 4.44, "LDA": 4.36}, "optical_permittivity_11": {"r²SCAN+rVV10": 3.98, "r²SCAN": 3.94, "PBEsol": 4.43, "LDA": 4.36}, "e33_C_per_m2": {"r²SCAN+rVV10": 1.95, "r²SCAN": 1.9, "PBEsol": 1.94, "LDA": 2.0}, "e31_C_per_m2": {"r²SCAN+rVV10": -0.52, "r²SCAN": -0.48, "PBEsol": -0.49, "LDA": -0.54}, "e15_C_per_m2": {"r²SCAN+rVV10": -0.35, "r²SCAN": -0.33, "PBEsol": -0.33, "LDA": -0.35}, "d33f_pm_per_V": {"r²SCAN+rVV10": 15.4, "r²SCAN": 15.1, "PBEsol": 16.09, "LDA": 15.11}, "e31f_C_per_m2": {"r²SCAN+rVV10": -2.0, "r²SCAN": -1.88, "PBEsol": -1.95, "LDA": -2.08}, "thickness_coupling_kt2_percent": {"r²SCAN+rVV10": 23.4, "r²SCAN": 22.3, "PBEsol": 22.5, "LDA": 23.0}, "C33_GPa": {"r²SCAN+rVV10": 126, "r²SCAN": 126, "PBEsol": 120, "LDA": 133}, "C11_GPa": {"r²SCAN+rVV10": 171, "r²SCAN": 169, "PBEsol": 165, "LDA": 182}, "C12_GPa": {"r²SCAN+rVV10": 113, "r²SCAN": 107, "PBEsol": 103, "LDA": 118}, "C13_GPa": {"r²SCAN+rVV10": 96, "r²SCAN": 93, "PBEsol": 91, "LDA": 102}, "C44_GPa": {"r²SCAN+rVV10": 42, "r²SCAN": 42, "PBEsol": 39, "LDA": 41}, "sound_speed_along_c_km_per_s": {"r²SCAN+rVV10": 5.85, "r²SCAN": 5.82, "PBEsol": 5.69, "LDA": 5.87}, "gap_eV": {"r²SCAN+rVV10": 1.86, "r²SCAN": 1.89, "PBEsol": 1.39, "LDA": 1.49, "HSE06": 3.1}, "lattice_constants_A": {"r²SCAN+rVV10": [3.438, 5.049], "r²SCAN": [3.446, 5.08], "PBEsol": [3.432, 5.085], "LDA": [3.39, 5.008]}, "what_explains_them_in_r²SCAN+rVV10": {"c_over_a": 1.469, "mean_u": 0.4093, "least_and_most_buckling_of_a_column_A": [0.14, 0.56], "volume_per_cation_site_A3": 25.84, "density_g_per_cm3": 4.823, "by_element": {"Zn": {"coordination": 4.0, "bond_A": 1.99, "bader_charge_e": 1.27, "born_charge_11_33_e": [2.07, 2.05], "shift_against_O_pm_per_MV_per_cm": 0.42, "shift_against_O_pm_per_percent_of_strain": 1.61}, "Ca": {"coordination": 4.3, "bond_A": 2.245, "bader_charge_e": 1.54, "born_charge_11_33_e": [2.23, 2.37], "shift_against_O_pm_per_MV_per_cm": 0.62, "shift_against_O_pm_per_percent_of_strain": 2.37}, "O": {"coordination": 3.7, "bond_A": 2.026, "bader_charge_e": -1.34, "born_charge_11_33_e": [-2.11, -2.13]}}, "mean_stress_in_the_plane_GPa": 2.8, "effective_polar_frequency_11_33_per_cm": [380, 314], "ions'_part_of_the_permittivity_33": {"linear": 7.14, "between fields of ±1 MV/cm": 7.15}, "with_the_ions_clamped": {"e33_C_per_m2": -0.46, "C33_GPa": 233}, "ions'_part_of_e33_C_per_m2": {"linear": 2.41, "between strains of ±0.5%": 2.41}}}}, "changes": {"from": "ZnO with Ca on 25% of the cation sites, as a (0001) film at 0% biaxial strain", "the wurtzite phase's static permittivity along c": {"r²SCAN+rVV10": 0.75, "r²SCAN": 0.83, "PBEsol": 1.09, "LDA": 0.94, "methods_agree_on_the_sign": "yes"}, "the wurtzite phase's e33, in C/m²": {"r²SCAN+rVV10": 0.13, "r²SCAN": 0.14, "PBEsol": 0.23, "LDA": 0.16, "methods_agree_on_the_sign": "yes"}, "the wurtzite phase's d33 with its plane clamped, in pm/V": {"r²SCAN+rVV10": 2.0, "r²SCAN": 2.22, "PBEsol": 3.3, "LDA": 2.26, "methods_agree_on_the_sign": "yes"}, "the wurtzite phase's thickness coupling kt², in %": {"r²SCAN+rVV10": 2.3, "r²SCAN": 2.6, "PBEsol": 4.2, "LDA": 2.8, "methods_agree_on_the_sign": "yes"}, "the wurtzite phase's C33, in GPa": {"r²SCAN+rVV10": -10, "r²SCAN": -10, "PBEsol": -14, "LDA": -10, "methods_agree_on_the_sign": "yes"}}, "r²SCAN+rVV10_structure_of_the_wurtzite_phase": {"cell_A": [[10.314, 0.0, 0.0], [0.0, 11.909, 0.0], [0.0, 0.0, 10.098]], "fractional_positions": {"Zn": "0.9994 0.0077 0.0012; 0.1632 0.2509 0.0021; 0.9994 0.1637 0.2526; 0.1613 0.4107 0.2417; 0.9895 0.0031 0.5019; 0.1459 0.2545 0.5024; 0.9911 0.1701 0.7539; 0.1589 0.4167 0.7568; 0.0028 0.4980 0.9976; 0.0029 0.6735 0.2575; 0.1503 0.9200 0.2596; 0.9914 0.4968 0.5053; 0.1506 0.7525 0.5129; 0.9834 0.6602 0.7415; 0.1569 0.9237 0.7464; 0.3271 0.1763 0.2721; 0.5090 0.4064 0.2695; 0.5132 0.2442 0.5006; 0.3350 0.4958 0.0107; 0.4970 0.7482 0.9972; 0.5124 0.9235 0.2611; 0.5131 0.7487 0.5064; 0.5041 0.9113 0.7454; 0.8374 0.2457 0.0011; 0.6730 0.1570 0.2630; 0.6775 0.9961 0.5135; 0.8338 0.2512 0.5062; 0.6782 0.1641 0.7482; 0.8416 0.4161 0.7615; 0.6652 0.5017 0.9969; 0.8379 0.7484 0.0020; 0.8386 0.9207 0.2552; 0.6852 0.5049 0.5082; 0.8313 0.7503 0.4993; 0.6810 0.6725 0.7615; 0.8471 0.9132 0.7466", "Ca": "0.1413 0.7534 0.9781; 0.3314 0.0020 0.0148; 0.5055 0.2609 0.0092; 0.3324 0.9905 0.4802; 0.3229 0.1657 0.7300; 0.5115 0.4199 0.7259; 0.3250 0.6743 0.2383; 0.3216 0.4922 0.4755; 0.3322 0.6690 0.7384; 0.6797 0.9909 0.9827; 0.8423 0.4117 0.2349; 0.6684 0.6713 0.2323", "O": "0.9976 0.0046 0.1996; 0.1633 0.2458 0.2032; 0.9920 0.1640 0.4499; 0.1345 0.4073 0.4360; 0.9967 0.0096 0.6979; 0.1385 0.2606 0.6976; 0.0004 0.1702 0.9519; 0.1679 0.4171 0.9587; 0.0213 0.5163 0.1927; 0.1480 0.7668 0.1991; 0.9953 0.6620 0.4561; 0.1387 0.9091 0.4546; 0.9988 0.4985 0.7022; 0.1406 0.7570 0.7149; 0.9705 0.6482 0.9359; 0.1534 0.9337 0.9402; 0.3305 0.0054 0.2432; 0.5025 0.2410 0.2338; 0.3267 0.1860 0.4728; 0.5233 0.4125 0.4709; 0.3331 0.9781 0.7023; 0.5181 0.2365 0.6983; 0.3234 0.1791 0.9518; 0.4992 0.4374 0.9459; 0.3381 0.4802 0.2220; 0.4962 0.7736 0.1929; 0.3295 0.6859 0.4746; 0.5264 0.9084 0.4560; 0.3142 0.4889 0.6937; 0.5241 0.7496 0.7023; 0.3346 0.6597 0.9749; 0.4970 0.9026 0.9396; 0.6725 0.9988 0.2067; 0.8327 0.2291 0.1982; 0.6755 0.1589 0.4605; 0.8332 0.4125 0.4564; 0.6764 0.9958 0.7147; 0.8336 0.2557 0.7033; 0.6814 0.1725 0.9434; 0.8344 0.4134 0.9662; 0.6517 0.4880 0.1935; 0.8520 0.7622 0.1981; 0.6713 0.6636 0.4537; 0.8340 0.9137 0.4527; 0.6977 0.5146 0.7067; 0.8340 0.7547 0.6950; 0.6687 0.6694 0.9663; 0.8627 0.9027 0.9419"}}, "run_times": ["one phase's search with PET-MAD, and its r²SCAN+rVV10 relaxations in our DFT code, 2 runs (96 atoms): 131 to 190 s each on 8 vCPUs (AMD EPYC, Intel Xeon).", "one phase's r²SCAN+rVV10 relaxations in our DFT code as a clamped film, with starts and steps from PET-MAD (96 atoms): 198 s on 8 vCPUs (Intel Xeon).", "r²SCAN+rVV10 relaxations and responses to fields and strains, for 1 phase, in our DFT code (96 atoms): 122 s on one H100.", "the phases relaxed again in r²SCAN, in our DFT code, with steps from PET-MAD (96 atoms): 199 s on 8 vCPUs (Intel Xeon).", "r²SCAN relaxations and responses to fields and strains, for 1 phase, in our DFT code (96 atoms): 75 s on one H100.", "the phases relaxed again in PBEsol, in our DFT code, with steps from PET-MAD (96 atoms): 178 s on 8 vCPUs (Intel Xeon).", "PBEsol relaxations and responses to fields and strains, for 1 phase, in our DFT code (96 atoms): 68 s on one H100.", "the phases relaxed again in LDA, in our DFT code, with steps from PET-MAD (96 atoms): 106 s on 8 vCPUs (Intel Xeon).", "LDA relaxations and responses to fields and strains, for 1 phase, in our DFT code (96 atoms): 60 s on one H100.", "HSE06 single points in our DFT code, with a search for lower electronic states (96 atoms): 16 s on one H100."]}